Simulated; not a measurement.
{"fragment": "HCl", "formula": "HCl", "covered_by": "Co(Cp)*, 3 in the cell, or 2.0 a nm²", "abbreviations": {"Cp": "cyclopentadienyl, C5H5"}, "face": "CoSi₂(111)", "about": "Part of a network of reactions for the thermal atomic layer deposition of CoSi2 on itself. The slab was cut from the crystal at rev-vdW-DF2's lattice (a = 5.349 Å), and is 10.7 Å thick, with its lowest 50% of atoms held and Si outermost. In rev-vdW-DF2 it had the lowest surface energy of 18 endings of 9 low-index faces that aren't polar, each in its smallest cell, at chemical potentials midway between those of the film's equilibria with its two neighbouring solids. In rev-vdW-DF2's tests of this slab with Cl, CO and an adatom, a finer k-mesh than the energies' moved an energy of adsorption by up to 0.02 eV (1.6%), a wider cell (where the site was the same) by 0.01 eV (1.2%), and more held layers by 0.09 eV (7.5%), where the percentages are of those energies' mean size.", "method": "Plane-wave PAW DFT in our DFT code. rev-vdW-DF2 made the structures and vibrations, from starts that learned potentials proposed, and r²SCAN+rVV10, optB88-vdW and RPBE are single points on those structures. optB88-vdW is close kin to rev-vdW-DF2, so their agreement shows little. RPBE has no dispersion, so it binds large fragments too weakly, to the slab and to each other. A star marks what is adsorbed. Energies are electronic, with no zero-point energy unless they say so. PET-MAD ran with D3 dispersion. The slab is Co48Si96, with its lowest 72 atoms held, in a cell of 1.49 nm² by 27.5 Å, with a dipole correction. Its k-mesh is 2×2 shifted for structures and 3×3 shifted for energies, which are extrapolated from a Gaussian smearing of 0.2 eV. Each energy had a search for lower electronic states. rev-vdW-DF2's also tested for a magnet, and the other methods have spin only where it found one. In a bond or a structure the slab's atoms are marked (s) and the layer's (l), and z is from the slab's highest atom under the layer alone. Atoms count as bonded within 1.22 times the sum of their covalent radii plus 0.1 Å, and hollows of different stacking aren't told apart. Wavenumbers are with the slab held still, so by the reduced mass the stretch of a bond to one of its atoms is too low, by up to about half where that atom is much the lighter. The layer is held still too, so the stretch of a heavy atom's bond to one of its light atoms can be several times too low. The layer's copies are spectators, and whatever the equation names is added to them. Every structure has that same count, which stay whole on the slab but are arranged anew, and its energy is taken against the layer alone, as its own search arranged it, which needn't be the lowest way. What is added can squeeze the spectators into the rest of a small cell, which can cost more than on a wide face at this coverage. Only a metal atom that is added, bare or in a complex, may bond to spectators, and not if one of its ligands is their like. Any other bond to one counts as another species, and so as another step. Whether such a layer would form, or last at a process's temperature, isn't tested here.", "the_layer_alone_in_rev-vdW-DF2": {"copies_by_their_bonds": {"Co to 3 Co and 4 Si": 3}}, "known_errors": ["Against 9 binding energies of H, O and small molecules on Ru, Rh and Ir, derived from measurements, the mean absolute error was 0.33 eV (29% of the mean size) in rev-vdW-DF2, 0.49 (43%) in r²SCAN+rVV10, 0.33 (29%) in optB88-vdW and 0.29 (25%) in RPBE. In rev-vdW-DF2, all of them were too strong. RPBE's error is mostly that of NH₃ and two alkanes, which it binds too weakly or not at all. In rev-vdW-DF2, 7 differences between them of over 0.2 eV (0.61 on average) were 25% off, and 100% had the right sign. So rev-vdW-DF2 missed our pass mark (0.2 eV and 25%, with differences under 50% off and 85% right in sign). Trends between faces are barely tested. No measured case had a halogen, a precursor or a large ligand, or was on Mo or a compound.", "That check is of clean faces. Among spectators only two values were checked, water's binding among O on Ru and CO's barrier to burning among O on Rh (with 0.44 of a layer, against the measured 0.5), and the mean absolute error was 0.18 eV (20% of the mean size) in rev-vdW-DF2, 0.33 (37%) in r²SCAN+rVV10, 0.18 (21%) in optB88-vdW and 0.27 (30%) in RPBE. These are too few for a pass.", "A lower arrangement may exist. A fragment that is no step's reactant has seldom had such a start.", "Of 161 random states and tops on covered faces, a search twice as long from another seed found one lower by over 0.1 eV for 29 (18%), by 1.12 eV at most, and only a higher one for 25. It found one for 1 of the 2 that had none.", "In 14 random cases with no spin in the narrower cells, VASP's r²SCAN+rVV10 gave the saddles' heights over their two ends within 0.008 eV of this program's on average (1.0% of their mean size), and 0.04 eV at worst."], "search": "The learned potential PET-MAD relaxed 56 starts, and then 32 changes to the lowest. Some were set aside, as it broke up (3 starts). Another learned potential relaxed the lowest again. DFT relaxed 3 of the proposed structures.", "reaction": "HCl(g) → HCl*", "its_energy_eV": {"covered": {"rev-vdW-DF2": -0.61, "r²SCAN+rVV10": -0.65, "optB88-vdW": -0.65, "RPBE": -0.1, "range": "0.55 eV, 109% of their mean size (0.04 eV without RPBE)", "signs": "agree"}, "clean": {"rev-vdW-DF2": -0.22, "r²SCAN+rVV10": -0.22, "optB88-vdW": -0.25, "RPBE": 0.0}}, "rise_from_the_clean_face_eV": {"rev-vdW-DF2": -0.38, "r²SCAN+rVV10": -0.43, "optB88-vdW": -0.4, "RPBE": -0.09, "range": "0.34 eV, 105% of their mean size (0.05 eV without RPBE)", "signs": "agree"}, "in_rev-vdW-DF2": {"bonded": "no bond to the slab", "bonded_on_the_clean_face": "no bond to the slab", "bonds_to_the_slab_Å": "none, and the nearest contact is 2.25 Å", "own_bonds_Å": {"Cl1–H2": 1.41}, "bader_charge_e": -0.2, "bader_charges_e": {"Cl1": -0.46, "H2": 0.25}, "work_function_eV": {"the_layer_alone": 3.47, "with_it": 3.72}, "wavenumbers_cm-1": "86 87 91 476 481 1521", "to_the_nearest_spectators_Å": ["Cl1–H(l) 2.91", "Cl1–H(l) 2.92", "Cl1–H(l) 2.92"], "structure_Å": "Cl1 0.00 0.00 3.14; H2 0.00 0.00 1.74; H(l) -2.57 1.34 2.85; H(l) 0.12 -2.90 2.86; H(l) 0.13 2.90 2.86"}, "notes": ["Some of the clean face's values are from a cell of another width."], "run_times": ["a search for a fragment's layers with the learned potential PET-MAD (232 atoms): 5,628 s on 16 vCPUs (AMD EPYC).", "anneals by molecular dynamics, and relaxations with a learned potential, and not DFT (177 atoms): 134 s on one shared H100.", "relaxations with a learned potential, and not DFT, 2 runs (177 to 179 atoms): 2 s each on one shared H100.", "rev-vdW-DF2 relaxation of a slab in our DFT code, 7 runs (177 to 179 atoms): 290 to 1,936 s each on 16 vCPUs (AMD EPYC, Intel Xeon).", "rev-vdW-DF2 single point on a slab in our DFT code, with a search for lower electronic states, 4 runs (177 to 179 atoms): 52 to 1,958 s each on 16 vCPUs (AMD EPYC, Intel Xeon).", "a search for a fragment's poses with the learned potential PET-MAD (146 atoms): 327 s on 16 vCPUs (Intel Xeon).", "a search for a fragment's poses among spectators with the learned potential PET-MAD (179 atoms): 702 s on 16 vCPUs (AMD EPYC).", "r²SCAN+rVV10 single point on a slab in our DFT code, with a search for lower electronic states, 2 runs (177 to 179 atoms): 265 to 832 s each on 16 vCPUs (AMD EPYC, Intel Xeon).", "optB88-vdW single point on a slab in our DFT code, with a search for lower electronic states, 2 runs (177 to 179 atoms): 166 to 364 s each on 16 vCPUs (AMD EPYC, Intel Xeon).", "RPBE single point on a slab in our DFT code, with a search for lower electronic states, 2 runs (177 to 179 atoms): 72 to 161 s each on 16 vCPUs (AMD EPYC).", "rev-vdW-DF2 force constants of an adsorbate by finite differences in our DFT code (179 atoms): 795 s on 16 vCPUs (Intel Xeon)."]}